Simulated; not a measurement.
{"material": "amorphous Si₄₅Te₅₅", "nominal_atomic_percent": {"Si": 45.0, "Te": 55.0}, "how_its_cells_were_made": "A learned potential (a NEP) cooled 6 melts of about 100 atoms (starting temperature 1200 K) at 0.7 K/ps, under 0.3 GPa, and another, PET-MAD, annealed them. VASP, in r²SCAN+rVV10 without spin, then relaxed each glass's atoms and volume at 0 K. The melts were cooled under a load, which was chosen to bring six trial glasses near their measured densities. So fast a quench leaves more disorder than a real glass has, and the composition may really crystallise or unmix.", "cell": "Number 4 of 6. One cell's values scatter about the glass's.", "atoms_in_the_cell": {"Si": 45, "Te": 55}, "structure": {"method": "A learned potential's quench, last relaxed in r²SCAN+rVV10 by our DFT code.", "cubic_cell_side_angstrom": 14.839, "positions_angstrom": {"Si": [[3.84, 13.39, 7.27], [9.97, 4.37, 3.66], [11.59, 0.64, 9.42], [9.99, 6.59, 4.56], [3.44, 5.92, 0.93], [10.67, 3.86, 9.67], [8.72, 13.83, 13.73], [5.75, 6.75, 5.88], [1.33, 9.45, 3.18], [2.0, 13.42, 5.72], [8.04, 14.05, 9.01], [3.09, 13.1, 9.5], [6.79, 8.9, 12.68], [3.44, 9.17, 11.06], [8.71, 3.12, 5.24], [14.27, 14.45, 13.95], [11.65, 10.1, 8.91], [14.55, 10.43, 4.58], [10.88, 6.69, 8.57], [2.6, 7.72, 4.11], [2.44, 5.52, 11.84], [7.43, 0.39, 1.94], [9.51, 12.19, 0.4], [13.05, 8.93, 5.59], [1.82, 2.13, 14.78], [6.53, 4.32, 2.57], [0.13, 13.11, 2.06], [0.42, 4.15, 0.31], [0.49, 1.28, 8.11], [8.35, 7.73, 3.26], [3.78, 6.51, 13.51], [12.09, 13.95, 13.17], [9.52, 0.85, 8.25], [12.73, 8.07, 9.14], [4.5, 3.89, 1.39], [8.19, 4.42, 7.15], [3.64, 0.03, 2.55], [9.28, 6.54, 6.84], [11.52, 13.6, 10.88], [8.33, 10.23, 1.01], [6.09, 0.35, 9.61], [2.11, 13.27, 3.37], [6.35, 6.47, 3.56], [1.21, 5.93, 1.64], [8.7, 2.92, 8.91]], "Te": [[3.67, 8.16, 6.3], [13.07, 11.89, 3.19], [6.43, 2.55, 4.32], [0.76, 3.68, 8.88], [2.83, 8.89, 13.47], [9.32, 9.19, 12.35], [2.67, 7.08, 9.87], [0.81, 14.18, 9.64], [5.82, 9.78, 10.53], [4.83, 0.87, 7.48], [4.05, 3.2, 13.82], [5.39, 11.39, 6.99], [7.97, 10.22, 3.53], [7.47, 8.32, 6.81], [12.74, 3.88, 0.66], [11.82, 11.71, 14.37], [8.78, 4.16, 1.41], [0.06, 5.35, 12.87], [9.89, 5.93, 10.79], [0.58, 12.23, 14.53], [1.33, 1.04, 5.73], [13.96, 0.51, 1.47], [6.53, 14.79, 14.29], [6.12, 10.41, 14.6], [11.16, 10.43, 6.45], [9.04, 12.88, 11.16], [1.92, 10.93, 10.12], [5.7, 13.75, 3.32], [6.27, 6.4, 13.02], [7.84, 12.62, 6.96], [4.55, 7.82, 2.31], [3.23, 11.1, 2.66], [11.9, 4.52, 7.53], [12.95, 11.62, 10.38], [12.2, 2.48, 11.04], [3.05, 3.43, 10.47], [3.1, 2.53, 3.06], [13.52, 8.01, 11.42], [9.2, 7.83, 0.85], [4.73, 13.87, 11.27], [9.46, 13.58, 2.48], [0.17, 8.24, 1.24], [5.7, 4.81, 7.48], [1.36, 5.56, 4.14], [0.64, 11.52, 6.66], [13.0, 0.77, 7.33], [12.21, 7.47, 3.73], [6.97, 2.47, 10.71], [10.41, 0.8, 13.95], [3.21, 14.75, 0.12], [9.81, 0.89, 5.73], [0.68, 1.36, 12.63], [12.26, 3.27, 3.37], [14.47, 7.83, 7.34], [9.27, 9.52, 9.56]]}}, "density": {"method": "The volume that VASP's r²SCAN+rVV10 gave after the learned potential's quench.", "known_error": "It was about 4% under the measured density in 32 chalcogenide glasses and films.", "g_per_cm3": 4.21}, "thermal_conductivity": {"method": "Calculated by the harmonic theory of Allen and Feldman, in r²SCAN+rVV10 without spin, by our plane-wave PAW DFT code. That relaxed the cell's atoms again at its volume, to 0.003 eV/Å, and found its force constants by perturbation theory, at 300 eV and Γ. They were interpolated to 4×4×4 wavevectors, with the long-ranged forces of the Born charges. A mode's diffusivity sums its couplings to the others by the heat flux, and we gave that sum's delta function a Gaussian's standard deviation of 0.41 meV, which is four spacings of the lower half of the modes. The modes have Bose–Einstein statistics, and the structure is frozen at every temperature. Anharmonicity, the long free paths of sound waves, any electrons' heat and a film's interfaces are left out.", "known_error": "It usually reads low, and it failed its check on changes. For about 35 chalcogenide glasses and films at room temperature, it gave a median of about 0.75 of the measured value, and 0.6 to 1.15 for eight in ten. Most bulk selenides read about 0.7, as did Ge₂Sb₂Te₅, the best-measured film, while one laboratory's films and two Te-rich glasses mostly read high. It followed the changes among bulk Ge–Ga–Se glasses, but among like tellurides it did worse than assuming none. Other temperatures are unchecked, and many such glasses soften or crystallise below 600 K.", "at_300_k_w_per_m_k": 0.137, "along_x_y_and_z_at_300_k_w_per_m_k": [0.146, 0.144, 0.122], "by_temperature_w_per_m_k": {"100 K": 0.12, "150 K": 0.129, "200 K": 0.133, "250 K": 0.136, "300 K": 0.137, "400 K": 0.139, "500 K": 0.14, "600 K": 0.14}}, "dielectric_response": {"method": "Perturbation theory in r²SCAN+rVV10 by our DFT code, on one shifted k-point, with the ions' part from the harmonic modes at Γ. One soft mode can dominate that part in a cell.", "known_error": "These weren't checked against measurements, and defect levels in a quenched cell's gap can inflate them. In 99 chalcogenide cells the electronic constant was a median 6% above that of a method in VASP, and the static one 9%. In this cell, the program warned that the k-points may be too few for this response.", "electronic_dielectric_constant": 10.2, "static_dielectric_constant": 13.4, "mean_born_charges_e": {"Si": 1.27, "Te": -1.04}}, "run_times": ["r²SCAN+rVV10 relaxation, perturbation theory with a field and Allen–Feldman sums in our DFT code (100 atoms): 892 s on 16 vCPUs (AMD EPYC)."]}